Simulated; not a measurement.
{"formula": "La4Ag3Zn2", "space_group": "P-3m1", "property": "Bader charges", "method": {"name": "r²SCAN, with Bader's analysis of the density", "program": "our DFT code", "known_error": "In our tests on over 100 crystals, our DFT code's and VASP's mean charges of an element differed by 0.01 e in the median, and by about 0.3 e at most, in perchlorates, where our DFT code's match a calculation with all the electrons."}, "notes": ["Sites are numbered by element in the order of the structure's list, and are given only where an element's atoms differ by 0.05 e or more.", "A Bader charge is not an oxidation state: in a salt it's usually smaller, and in an alloy it also counts how the atoms share the space.", "Our own script averages the atoms' charges, and gives any maximum of the density on a bond between two like atoms of a non-metal or metalloid to those atoms.", "Electrons between the atoms, as in an electride, count as an atom's unless the density has a maximum there."], "structure": {"cell": {"a": 5.22, "c": 9.75}, "sites": [["La", "2c", 0, 0, 0.3427], ["La", "2d", "1/3", "2/3", 0.1131], ["Ag", "1a", 0, 0, 0], ["Ag", "2d", "1/3", "2/3", 0.4999], ["Zn", "2d", "1/3", "2/3", 0.7814]], "relaxed_in": "r²SCAN", "starting_structure": "a calculated one from the Alexandria database"}, "values": {"mean_charges_e": {"La": 1.17, "Ag": -0.94, "Zn": -0.93}, "charges_of_unlike_sites_e": {"Ag1": -1.27, "Ag2": -0.78}, "mean_basin_volumes_Å3": {"La": 24.9, "Ag": 26.7, "Zn": 25.1}}, "ground_state": {"method": "r²SCAN", "program": "our DFT code", "energy_above_hull_meV_per_atom": 80, "magnetic_order": "none"}, "run_times": {"this_property": ["Our DFT code, r²SCAN single point with Bader charges (9 atoms, 450 k-points): 40 s on 4 vCPUs (AMD EPYC)."]}}